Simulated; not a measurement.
{"formula": "BN", "space_group": "P6_3/mmc", "property": "point defect", "of": {"defect": "Si on N's site"}, "method": {"name": "r²SCAN+rVV10 supercell at one k-point, searched from several starting structures in PBEsol, corrected for its size, and set against HSE06's band edges", "program": "VASP 6.6.1, with our DFT code for the band edges and the permittivity, and pydefect 0.10.1 for the correction", "known_error": "Twenty-four acceptors' levels were 0.26 eV from measured ones on average, and mostly too deep; formation energies were 0.5 eV off for Schottky and Frenkel pairs, nearly all in halides, and a like calculation of neutral oxygen vacancies was 0.8 eV off."}, "notes": ["Charges from +3 to −1 were calculated, in a supercell of 80 atoms whose images lie 9.6 Å apart. There, at one mean-value k-point, away from Γ, VASP relaxed twelve defect structures with PBEsol, and then, with r²SCAN+rVV10, the best at each charge that the defect held. A relaxation stops, often at its first step in the second functional, once it is predicted to gain under 4 meV more in the first or 8 meV in the second, and that gain is counted. One that runs out of steps may have up to 50 meV left. The size correction (after Kumagai and Oba) uses a static permittivity of 2.6 to 6.0 by axis.", "Only the nearest neighbours are listed, so longer bonds may be left out.", "The remaining notes are on the crystal's structure and ground state.", "The gap in r²SCAN+rVV10 is typically 20 to 30% too narrow, by our tests."], "caution": "Some of these results are doubtful; see the notes after them.", "structure": {"cell": {"a": 2.499, "c": 7.006}, "sites": [["B", "2c", "1/3", "2/3", 0.25], ["N", "2b", 0, 0, 0.25]], "relaxed_in": "r²SCAN+rVV10", "starting_structure": "a calculated one from the Materials Project"}, "values": {"stable_charges": null, "transition_levels": null, "formation_energy_with_fermi_level_at_valence_band_top_eV": null, "formation_energy_with_fermi_level_in_mid_gap_eV": null}, "ground_state": {"method": "r²SCAN+rVV10", "program": "our DFT code", "energy_above_hull_meV_per_atom": 14, "magnetic_order": "none"}, "notes_on_the_results": {"notes": ["The band edges are HSE06's, by our DFT code, 4.8 eV apart. Aligned by the mean electrostatic potential, HSE06's valence-band top lies 0.51 eV below r²SCAN+rVV10's, and its conduction-band bottom 0.26 eV above r²SCAN+rVV10's, whose gap is 3.99 eV with the supercell's settings. Unless it is said below, a deep level stays put while those edges move, so its depth changes by that edge's shift.", "The defect's levels aren't settled, since at a charge of +3, +2 and 0 the whole cell rearranged. Started from the same rearrangement, the perfect supercell falls by 0.39 eV in PBEsol, so at the search's rough settings the crystal itself isn't stable.", "The study goes on without counting those runs of the defect, so none of the numbers below is settled. That leaves no calculated state at a charge of +3 and +2, though one there may be stable. It may lie far lower, so any formation energy below may be far too high, and any charge beyond those that were calculated is a guess. Started from the distortion around one of the defect's states, the perfect supercell falls by 0.50 eV in PBEsol, and each state's energy may hold a gain of that kind. As the Fermi level rises through the gap, the defect's charge goes from +1 to 0, then −1. (+1/0) lies 2.44 eV above the valence-band top and 2.33 eV below the conduction-band bottom. (0/−1) lies 2.79 eV above the valence-band top and 1.98 eV below the conduction-band bottom.", "At a charge of −1, it has 3 B at 1.88 Å, where N had 3 B at 1.44 Å, and lies 1.3 Å off the site. At a charge of 0, with one unpaired electron and 55% of the atoms' spin on one Si and one N, it has 3 B at 1.89 Å and 1 N at 2.24 Å, where N had 3 B at 1.44 Å, and lies 1.4 Å off the site. At a charge of +1, it has 1 N at 1.89 Å and 3 B at 1.92 Å, where N had 3 B at 1.44 Å, and lies 1.5 Å off the site, and one B atom has moved 0.8 Å away from the defect's site.", "Formation energy, not settled: 5.91 eV with the Fermi level in mid-gap (3.53 eV at the valence-band top and 3.99 eV at the conduction-band bottom), under the conditions of growth that favour the defect most, with chemical potentials, counted from the elements at 0 K, of 0.00 eV for Si and −2.73 eV for N, in equilibrium with elemental Si and solid SiB₃ from the Materials Project.", "At a charge of −1 the defect can capture a hole from the valence-band top, which frees 2.79 eV. Its luminescence isn't settled, since its levels aren't, so these numbers are only for information. The atoms then move, by 3.5 amu^½ Å in mass-weighted distance, and give 0.60 eV to phonons, so the emission peaks at 2.19 eV. Of that relaxation, 0.13 eV is the correction for the cell's size, mostly for the ions' polarisation beyond it. The motion and its forces are only those within the cell. By the forces that set off that motion, the phonons' mean energy is 98 meV, and so the Huang–Rhys factor is 6.1. That makes the band 0.57 eV wide at half its height in the cold, and 0.58 eV at 300 K. The two states' parabolas cross 2.0 eV up, which is the classical barrier to capture without light. Any error in HSE06's gap passes into these energies.", "At a charge of +3, +2 and 0 at least one starting structure didn't settle, or rearranged the whole cell, and is left out.", "These further numbers aren't settled. States at a charge of +3, +2 and 0 aren't counted, since the whole cell rearranged. If they are counted, then by r²SCAN+rVV10's own states, at +3, +2, +1, 0 and −1, (+1/0) lies 1.90 eV above the valence-band top, (0/−1) lies 1.44 eV below the conduction-band bottom, the uncounted state at a charge of +3 misses being stable by 1.53 eV and the uncounted state at a charge of +2 misses being stable by 0.42 eV. A rearranged cell's energy may include the 0.39 eV that the perfect supercell gains too. The formation energy in mid-gap is then 5.43 eV, under the conditions of growth that favour the defect most.", "The remaining notes are on the crystal's structure and ground state.", "The crystal lies 14 meV per atom above another structure of this formula, a measured one (COD 9008997) in space group P6_3/mmc too but with its atoms arranged differently."]}, "run_times": {"this_property": ["Our DFT code, r²SCAN single point, 2 runs (4 atoms): 4 s (324 k-points) and 4 s (1,350 k-points) on 4 vCPUs (AMD EPYC).", "Our DFT code, r²SCAN single point with band energies, 4 runs (4 atoms): from 4 s (324 k-points, bands at 154 k-points) to 4 s (576 k-points, bands at 4 k-points) on 4 vCPUs (AMD EPYC), summing to 16 s.", "Our DFT code, HSE06 single point with band energies (4 atoms, 192 k-points, bands at 3 k-points): 6 s on 16 vCPUs (AMD EPYC).", "Our DFT code, r²SCAN DFPT Γ-point phonons, permittivity and Born charges with their ground state (4 atoms, 324 k-points, 324-point k-mesh for the density and further k-points of its own for the field's response): 9 s on 4 vCPUs (AMD EPYC).", "pydefect, finite-size charge corrections, 14 runs: 2 to 3 s each on 4 vCPUs (AMD EPYC), summing to 29 s.", "Its runs, timed or not, include those on the perfect crystal, and any on an element, but not those behind its hull of competing phases."]}}